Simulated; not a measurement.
{"formula": "MgZr4Ag", "space_group": "P4/mmm", "property": "Bader charges", "method": {"name": "r²SCAN, with Bader's analysis of the density", "program": "our DFT code", "known_error": "In our tests on over 100 crystals, our DFT code's and VASP's mean charges of an element differed by 0.01 e in the median, and by about 0.3 e at most, in perchlorates, where our DFT code's match a calculation with all the electrons."}, "notes": ["A Bader charge is not an oxidation state: in a salt it's usually smaller, and in an alloy it also counts how the atoms share the space.", "Our own script averages the atoms' charges, and gives any maximum of the density on a bond between two like atoms of a non-metal or metalloid to those atoms.", "Electrons between the atoms, as in an electride, count as an atom's unless the density has a maximum there."], "caution": "Some of these results are doubtful; see the notes after them.", "structure": {"cell": {"a": 3.165, "c": 13.353}, "sites": [["Mg", "1a", 0, 0, 0], ["Zr", "2g", 0, 0, 0.3474], ["Zr", "2h", 0.5, 0.5, 0.1836], ["Ag", "1d", 0.5, 0.5, 0.5]], "relaxed_in": "r²SCAN", "starting_structure": "a calculated one from the Alexandria database"}, "values": {"mean_charges_e": {"Mg": 1.0, "Zr": null, "Ag": -1.14}, "mean_basin_volumes_Å3": {"Mg": 11.6, "Zr": 24.1, "Ag": 23.6}, "electrons_outside_the_atoms_per_formula_unit": null}, "ground_state": {"method": "r²SCAN", "program": "our DFT code", "energy_above_hull_meV_per_atom": 33, "magnetic_order": "none"}, "notes_on_the_results": {"notes": ["The density has maxima away from the nuclei, whose 0.42 electrons per formula unit belong to no atom.", "Some are so faint that a small change of the density could remove them. Zr has +0.14 e with them and about +0.03 without, so its charge is not settled."]}, "run_times": {"this_property": ["Our DFT code, r²SCAN single point with Bader charges (6 atoms, 676 k-points): 61 s on 4 vCPUs (AMD EPYC)."]}}